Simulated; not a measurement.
{"formula": "Ba3ZnSb2O9", "space_group": "P6_3/mmc", "property": "relaxed structure and ground state", "method": {"name": "PBE0", "program": "dft", "in_general": "The crystal is relaxed with density functional theory in a plane-wave PAW code, using PBE0, a hybrid functional with a quarter of exact exchange, with spin. DFT starts from a learned potential's guess (PET-MAD or PET-OMat) where that lies near the starting structure, and from the starting structure too where the guess goes far. A few collinear magnetic orders are tried wherever a moment survives, and the relaxation keeps the starting symmetry unless such an order lowers it. All this is at 0 K, for perfectly ordered crystals, without zero-point energy, spin–orbit coupling, a Hubbard U or long-range dispersion forces. Here r²SCAN relaxes each crystal first and searches its magnetic orders. PBE0 then relaxes it again on a coarser k-mesh, and its energy is corrected to the usual mesh by the change that r²SCAN shows between the two. In HSE06, where we tested it, that leaves an error of about 2 meV per atom in an insulator, and up to 20 in a metal. Where both functionals give a crystal no moments and a gap of over 0.15 eV, and r²SCAN shows that the coarser mesh displaces its structure, that is corrected in the same way."}, "structure": {"cell": {"a": 5.861, "c": 14.493}, "sites": [["Ba", "2b", 0, 0, 0.25], ["Ba", "4f", "1/3", "2/3", 0.0873], ["Zn", "2a", 0, 0, 0], ["Sb", "4f", "1/3", "2/3", 0.6521], ["O", "6h", 0.5194, 0.0388, 0.25], ["O", "12k", 0.1701, 0.3402, 0.5846]], "relaxed_in": "PBE0", "starting_structure": "a measured one from the Crystallography Open Database", "before_relaxation": {"space_group": "P6_3/mmc", "cell": {"a": 5.854, "c": 14.45}, "sites": [["Ba", "2b", 0, 0, 0.25], ["Ba", "4f", "1/3", "2/3", 0.0898], ["Zn", "2a", 0, 0, 0], ["Sb", "4f", "1/3", "2/3", 0.6518], ["O", "6h", 0.5191, 0.0382, 0.25], ["O", "12k", 0.1693, 0.3386, 0.5843]]}}, "values": {"volume_Å3_per_atom": 14.37, "density_g_per_cm3": 6.66, "formation_energy_eV_per_atom": -2.161, "band_gap_eV": 4.95, "least_direct_gap_eV": 4.95, "magnetic_order": "none"}, "measured": ["Measured at an unlisted temperature: a = 5.854 Å and c = 14.450 Å (Lufaso et al., Chemistry of Materials, 2005; COD 4000605). The relaxed volume is 0.5% larger. In the measured cell, the relaxed fractional coordinates put every atom within 0.04 Å of its measured place."], "notes_on_the_results": {"notes": ["Relaxed Ba₃ZnSb₂O₉: space group P6_3/mmc, 30 atoms in the primitive cell, 14.37 Å³ per atom, 6.66 g/cm³", "Neighbours: Ba1 has 12 O (6 at 2.94 and 6 at 2.95 Å) [BaO₁₂ anticuboctahedron]. Ba2 has 12 O (6 at 2.93, 3 at 2.99 and 3 at 3.02 Å) [BaO₁₂ cuboctahedron]. Zn has 6 O at 2.12 Å [ZnO₆ octahedron]. Sb has 6 O (3 at 1.92 and 3 at 2.06 Å) [SbO₆ octahedron, angles 78 to 96°]. O1 has 2 Sb at 2.06 Å (87° apart) and 4 Ba (2 at 2.94 and 2 at 3.02 Å). O2 has 1 Sb at 1.92 Å, 1 Zn at 2.12 Å (Sb–O–Zn 175°) and 4 Ba (2 at 2.93, 1 at 2.95 and 1 at 2.99 Å). The shortest Sb–Sb distance is 2.84 Å, Ba–Sb 3.47 Å and Ba–Zn 3.61 Å.", "Formation energy: −2.161 eV per atom, from bcc Ba (space group Im-3m), hcp Zn (space group P6_3/mmc), rhombohedral Sb (space group R-3m) and O₂ molecules.", "Magnetism: no moments.", "r²SCAN had relaxed the crystal to 14.39 Å³ per atom.", "Band gap (PBE0): 4.95 eV, direct, at Γ. On this structure r²SCAN's gap is 3.17 eV, and direct."]}, "run_times": {"this_calculation": ["r²SCAN single point, 2 runs (30 atoms): 11 s (18 k-points) and 31 s (32 k-points, spin-polarised) on 4 vCPUs (Intel Xeon).", "r²SCAN single point, 2 runs (30 atoms, 147 k-points): 8 to 40 s each on 16 vCPUs.", "r²SCAN relaxation (30 atoms, 32 k-points, 6 steps): 8 s on 16 vCPUs (AMD EPYC).", "PBE0 relaxation (30 atoms, 18 k-points, 5 steps): 83 s on 16 vCPUs (AMD EPYC).", "r²SCAN single point with band energies (30 atoms, 32 k-points, bands at 40 k-points): 10 s on 16 vCPUs (AMD EPYC).", "r²SCAN single point with band energies (30 atoms, 32 k-points, bands at 3 k-points): 17 s on 4 vCPUs (Intel Xeon).", "PBE0 single point (30 atoms, 32 k-points): 29 s on 16 vCPUs (AMD EPYC).", "Together these used 51 vCPU-minutes."]}}